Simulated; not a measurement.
{"material": "amorphous As₂₉Ge₂₂Sb₁₀Te₃₉", "nominal_atomic_percent": {"As": 29.0, "Ge": 22.0, "Sb": 10.0, "Te": 39.0}, "how_its_cells_were_made": "A learned potential (a NEP) cooled 6 melts of about 100 atoms (starting temperature 1200 K) at 0.7 K/ps, under 0.3 GPa, and another, PET-MAD, annealed them. VASP, in r²SCAN+rVV10 without spin, then relaxed each glass's atoms and volume at 0 K. The melts were cooled under a load, which was chosen to bring six trial glasses near their measured densities. So fast a quench leaves more disorder than a real glass has, and the composition may really crystallise or unmix.", "cell": "Number 2 of 6. One cell's values scatter about the glass's.", "atoms_in_the_cell": {"As": 30, "Ge": 23, "Sb": 10, "Te": 40}, "structure": {"method": "A learned potential's quench, last relaxed in r²SCAN+rVV10 by our DFT code.", "cubic_cell_side_angstrom": 14.68, "positions_angstrom": {"As": [[9.51, 1.2, 14.39], [8.89, 14.02, 5.34], [3.62, 12.21, 11.25], [11.94, 0.59, 14.55], [6.52, 14.54, 12.21], [11.65, 3.67, 1.46], [12.64, 12.22, 9.41], [0.11, 12.91, 6.09], [8.42, 9.79, 13.96], [11.1, 13.38, 6.15], [8.62, 13.03, 9.23], [13.48, 4.88, 2.57], [14.21, 0.22, 7.52], [14.59, 13.68, 9.69], [7.04, 4.98, 10.7], [13.46, 0.65, 11.16], [13.61, 8.22, 4.53], [11.29, 10.93, 6.48], [13.57, 11.16, 7.39], [9.24, 11.32, 1.14], [8.79, 13.89, 13.06], [0.89, 7.77, 8.07], [12.4, 13.66, 12.69], [6.32, 1.95, 8.88], [9.47, 10.8, 11.93], [6.15, 12.15, 11.52], [1.62, 1.57, 7.36], [7.37, 13.2, 7.14], [7.56, 12.8, 0.17], [6.16, 11.09, 13.79]], "Ge": [[12.04, 6.6, 3.53], [10.1, 5.39, 0.65], [12.08, 10.63, 11.83], [13.09, 6.96, 13.71], [13.46, 7.24, 6.84], [6.93, 14.41, 1.96], [3.09, 0.75, 1.34], [6.7, 10.68, 6.99], [1.47, 1.64, 4.88], [0.88, 5.37, 8.65], [6.35, 5.37, 14.43], [5.58, 0.37, 7.19], [8.1, 6.85, 3.4], [0.43, 10.78, 14.47], [12.33, 3.25, 8.13], [7.77, 0.47, 10.17], [11.64, 1.26, 9.57], [3.57, 10.91, 1.42], [4.88, 8.18, 4.15], [7.55, 10.62, 2.87], [5.05, 6.06, 9.73], [10.89, 13.78, 8.56], [0.7, 13.67, 2.13]], "Sb": [[3.14, 13.99, 7.54], [0.3, 8.93, 10.41], [3.25, 4.8, 12.67], [2.76, 5.54, 5.41], [7.69, 3.22, 6.89], [12.75, 3.04, 13.79], [5.93, 9.63, 9.63], [7.52, 7.05, 12.44], [13.32, 13.55, 3.92], [10.8, 7.09, 7.47]], "Te": [[2.57, 3.56, 3.47], [4.44, 10.3, 5.66], [12.76, 9.65, 14.37], [9.65, 1.99, 11.14], [9.41, 0.4, 2.26], [9.9, 1.66, 6.14], [14.59, 4.89, 6.17], [9.9, 5.45, 12.77], [6.18, 8.56, 1.83], [2.08, 2.17, 12.94], [12.07, 10.31, 4.07], [0.69, 6.82, 12.25], [7.88, 4.52, 1.81], [12.24, 8.31, 10.37], [8.43, 9.67, 5.16], [6.14, 7.45, 7.84], [3.29, 4.24, 8.98], [0.15, 6.48, 1.03], [5.87, 3.42, 12.51], [14.0, 3.95, 10.14], [3.92, 5.54, 0.67], [10.52, 7.76, 1.71], [10.23, 4.81, 8.99], [5.61, 1.73, 1.12], [8.78, 8.83, 10.3], [2.8, 14.24, 3.89], [0.27, 13.22, 13.46], [5.92, 1.82, 5.08], [13.61, 1.64, 4.2], [10.31, 5.43, 5.13], [0.94, 11.0, 2.38], [2.38, 7.71, 3.64], [3.34, 11.0, 8.92], [3.46, 0.0, 10.28], [2.57, 9.38, 14.06], [5.87, 5.84, 4.84], [0.47, 2.36, 0.45], [3.58, 13.19, 14.63], [5.92, 12.61, 3.58], [4.23, 7.8, 11.44]]}}, "density": {"method": "The volume that VASP's r²SCAN+rVV10 gave after the learned potential's quench.", "known_error": "It was about 4% under the measured density in 32 chalcogenide glasses and films.", "g_per_cm3": 5.37}, "thermal_conductivity": {"method": "Calculated by the harmonic theory of Allen and Feldman, in r²SCAN+rVV10 without spin, by our plane-wave PAW DFT code. That relaxed the cell's atoms again at its volume, to 0.003 eV/Å, and found its force constants by perturbation theory, at 300 eV and Γ. They were interpolated to 4×4×4 wavevectors. The long-ranged forces of the Born charges are left out in this cell, where the filled and empty levels at that k-point, which may be a defect's, lie within 0.5 eV, and the levels there are smeared by 0.05 eV. A mode's diffusivity sums its couplings to the others by the heat flux, and we gave that sum's delta function a Gaussian's standard deviation of 0.34 meV, which is four spacings of the lower half of the modes. The modes have Bose–Einstein statistics, and the structure is frozen at every temperature. Anharmonicity, the long free paths of sound waves, any electrons' heat and a film's interfaces are left out.", "known_error": "It usually reads low, and it failed its check on changes. For about 35 chalcogenide glasses and films at room temperature, it gave a median of about 0.75 of the measured value, and 0.6 to 1.15 for eight in ten. Most bulk selenides read about 0.7, as did Ge₂Sb₂Te₅, the best-measured film, while one laboratory's films and two Te-rich glasses mostly read high. It followed the changes among bulk Ge–Ga–Se glasses, but among like tellurides it did worse than assuming none. Other temperatures are unchecked, and many such glasses soften or crystallise below 600 K.", "at_300_k_w_per_m_k": 0.139, "along_x_y_and_z_at_300_k_w_per_m_k": [0.146, 0.117, 0.154], "by_temperature_w_per_m_k": {"100 K": 0.13, "150 K": 0.135, "200 K": 0.137, "250 K": 0.138, "300 K": 0.139, "400 K": 0.139, "500 K": 0.14, "600 K": 0.14}}, "run_times": ["r²SCAN+rVV10 relaxation, perturbation theory and Allen–Feldman sums in our DFT code (103 atoms): 2,844 s on 16 vCPUs (AMD EPYC)."]}